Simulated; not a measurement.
{"formula": "Cu3Cr(PO4)4", "space_group": "Pm", "property": "orbital make-up of the electronic states", "method": {"name": "r²SCAN+U (U = 3 eV on Cu and 1 eV on Cr), with Löwdin's projections of the states", "program": "our DFT code", "known_error": "In our tests on eleven compounds of Cr to Ni, VASP's U, which acts on other orbitals than our DFT code's, gave the d states 1 to 9 points more of the valence edge, in one made the lowest empty state another band's, and moved the d states' centre up by up to 0.4 eV and the anion's p down by up to 0.6 in the five where those were compared, while another choice of orbitals often changes a share by 10 to 60% of itself."}, "notes": ["Our DFT code projects the states on free atoms' orbitals, made orthogonal by Löwdin's method, and our own script averages over energy, so counts and shares are approximate.", "A shell's centre is the mean energy of the middle 80% of its filled states, over all its element's atoms, and its marks are the means around their 10% and 90% points. Its count includes its share of the bonds, so a formally empty shell has one too.", "What a shell has below the lowest energy that is counted, as in the 2s bands of N, O and F, is left out, so its count can be short.", "Energies are from the valence-band top, and states are counted down to −12 eV. A shell may have gaps between its marks, so its centre is a mean and needn't be a level. Weight in a distant band can pull a mark far out, and the centre too.", "The U lowers the filled states of the shell that it acts on and raises the empty ones, so these figures depend on its size.", "The shares of the highest filled and the lowest empty state are means over any states that are degenerate with them. Those within 0.3 eV can differ, since a flatter band nearby can outweigh that state.", "The rest of the states lies in shells that aren't named, such as most elements' outer s, or in no orbital, as between the atoms. Most metals' empty p shells aren't projected on, so their neighbours' counts and shares take in part of that weight.", "The remaining notes are on the crystal's structure and ground state.", "In our tests on ten oxides and oxychlorides of divalent Cu, the gap in r²SCAN with a U missed measured ones by 0.4 eV on average, and was from 1.0 too narrow to 0.4 too wide.", "r²SCAN+U can choose the wrong magnetic order, or give one to a crystal that really has none."], "caution": "The crystal's structure or ground state is in some doubt; see the notes after the results.", "structure": {"cell": {"a": 4.898, "b": 5.901, "c": 9.844, "beta": 92.28}, "sites": [["Cu", "1a", 0, 0, 0], ["Cu", "1a", 0.2724, 0, 0.4887], ["Cu", "1b", 0.5078, 0.5, 0.886], ["Cr", "1b", 0.8484, 0.5, 0.407], ["P", "1a", 0.4439, 0, 0.8032], ["P", "1a", 0.8268, 0, 0.2889], ["P", "1b", 0.3018, 0.5, 0.5859], ["P", "1b", 0.9694, 0.5, 0.0873], ["O", "1a", 0.1343, 0, 0.3108], ["O", "1a", 0.1366, 0, 0.8289], ["O", "1a", 0.4772, 0, 0.6506], ["O", "1a", 0.7532, 0, 0.1372], ["O", "1b", 0.0316, 0.5, 0.2413], ["O", "1b", 0.2632, 0.5, 0.7383], ["O", "1b", 0.6005, 0.5, 0.5559], ["O", "1b", 0.6579, 0.5, 0.0617], ["O", "2c", 0.1089, 0.2982, 0.0197], ["O", "2c", 0.1272, 0.3086, 0.5132], ["O", "2c", 0.5979, 0.2, 0.8717], ["O", "2c", 0.6956, 0.2124, 0.359]], "relaxed_in": "r²SCAN+U (U = 3 eV on Cu and 1 eV on Cr)", "starting_structure": "a calculated one from the Alexandria database"}, "values": {"filled_shells": {"Cu 3d": {"electrons_per_atom": 9.1, "centre_eV": -3.67, "lower_mark_eV": -6.1, "upper_mark_eV": -1.6}, "Cr 3d": {"electrons_per_atom": 3.9, "centre_eV": -3.33, "lower_mark_eV": -6.6, "upper_mark_eV": -0.6}, "P 3p": {"electrons_per_atom": 1.0, "centre_eV": -5.48, "lower_mark_eV": -6.9, "upper_mark_eV": -2.5}, "O 2p": {"electrons_per_atom": 5.0, "centre_eV": -3.36, "lower_mark_eV": -7.0, "upper_mark_eV": -0.8}}, "shares_within_0.3_eV_of_the_valence_band_top_percent": {"O 2p": 86, "Cu 3d": 7, "Cr 3d": 5, "the rest": 1}, "shares_within_0.3_eV_of_the_conduction_band_bottom_percent": {"O 2p": 44, "Cr 3d": 33, "Cu 3d": 16, "P 3p": 2, "the rest": 5}, "shares_of_the_highest_filled_state_percent": {"O 2p": 84, "Cu 3d": 8, "Cr 3d": 7, "the rest": 1}, "shares_of_the_lowest_empty_state_percent": {"Cr 3d": 36, "O 2p": 36, "Cu 3d": 18, "P 3p": 3, "the rest": 6}, "other_spins_edge_below_the_valence_band_top_eV": 0.08, "other_spins_edge_above_the_conduction_band_bottom_eV": 0.42, "top_and_bottom_have_opposite_spins": false}, "ground_state": {"method": "r²SCAN+U", "program": "our DFT code", "energy_above_hull_meV_per_atom": 127, "magnetic_order": "ferromagnetic"}, "notes_on_the_results": {"notes": ["The remaining notes are on the crystal's structure and ground state.", "The electrons with a U may settle in several states, and this is the lowest that a search found in this cell."]}, "run_times": {"this_property": ["Our DFT code, r²SCAN+U single point with density of states (24 atoms, 90 k-points, 720-point k-mesh for the density of states, spin-polarised): 3.9 min on 16 vCPUs (AMD EPYC)."]}}